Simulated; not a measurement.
{"material": "amorphous Si₇₇B₂₃ oxynitride with 23% N", "nominal_atomic_percent": {"B": 8.55, "N": 14.45, "O": 48.38, "Si": 28.62}, "how_its_cells_were_made": "The learned potential PET-MAD-S 1.6 cooled 6 melts of about 100 atoms (starting temperature 4200 to 4500 K) at 120 K/ps, with its pressure corrected to DFT's, to 45% of their starting temperature, and then to 300 K in a few ps. VASP, in r²SCAN+rVV10 without spin, then relaxed each glass's atoms and volume at 0 K. Springs kept the hot anions from pairing. So fast a quench leaves more disorder than a real glass has, and the composition may really crystallise or unmix.", "caution": "Some of these results are doubtful; see the notes after them.", "cell": "Number 6 of 6. One cell's values scatter about the glass's.", "atoms_in_the_cell": {"B": 9, "N": 15, "O": 49, "Si": 29}, "structure": {"method": "A learned potential's quench, last relaxed in r²SCAN+rVV10 by our DFT code.", "cubic_cell_side_angstrom": 11.106, "positions_angstrom": {"B": [[3.31, 0.13, 0.98], [4.3, 3.72, 2.31], [9.35, 3.12, 6.07], [10.96, 9.55, 5.08], [5.25, 5.53, 7.71], [9.43, 6.69, 0.85], [4.4, 9.78, 2.92], [10.61, 3.06, 4.0], [6.83, 2.92, 4.48]], "N": [[4.28, 1.11, 8.4], [3.29, 3.54, 3.07], [3.55, 10.34, 6.16], [6.6, 3.83, 5.52], [2.73, 0.81, 11.0], [9.11, 7.51, 2.14], [0.76, 2.38, 9.77], [3.85, 10.64, 1.96], [4.19, 5.09, 6.89], [7.08, 2.25, 3.41], [6.15, 6.55, 1.77], [6.32, 9.19, 6.45], [5.01, 6.14, 4.42], [8.79, 3.84, 7.2], [5.58, 0.69, 6.27]], "O": [[6.8, 2.29, 8.05], [0.92, 5.03, 2.54], [6.72, 10.84, 8.66], [8.85, 5.38, 1.17], [3.34, 2.3, 6.02], [2.46, 4.91, 5.32], [10.55, 10.85, 5.3], [5.36, 6.92, 7.91], [8.65, 7.24, 10.77], [10.09, 8.6, 4.59], [10.6, 0.0, 9.32], [8.14, 2.86, 0.95], [2.13, 3.54, 7.78], [3.52, 9.81, 9.51], [7.69, 5.53, 3.73], [1.16, 9.24, 5.3], [9.74, 9.85, 0.2], [0.63, 7.59, 2.76], [1.1, 9.19, 10.24], [9.73, 2.77, 3.02], [10.23, 3.64, 5.21], [10.65, 9.91, 2.55], [2.09, 4.76, 10.13], [4.22, 8.39, 2.84], [1.88, 0.42, 8.37], [10.8, 1.43, 7.28], [5.3, 3.97, 1.53], [8.77, 10.58, 7.09], [4.44, 5.71, 10.84], [7.65, 8.29, 8.25], [1.87, 8.76, 7.72], [5.17, 10.21, 4.0], [7.16, 6.48, 6.11], [0.83, 2.81, 3.83], [9.1, 4.05, 9.9], [2.78, 7.24, 9.58], [6.82, 7.94, 3.61], [8.8, 0.59, 1.95], [10.83, 6.55, 0.54], [6.82, 4.81, 10.8], [3.18, 7.6, 5.75], [1.51, 2.94, 1.21], [0.15, 0.76, 0.87], [0.02, 4.71, 8.45], [9.04, 6.22, 8.33], [8.85, 1.82, 5.81], [10.03, 8.61, 8.97], [2.31, 6.55, 0.98], [6.32, 4.77, 8.08]], "Si": [[1.25, 3.89, 9.08], [3.86, 0.9, 6.67], [2.88, 6.06, 10.67], [1.25, 1.75, 0.21], [3.17, 0.29, 9.39], [10.67, 9.66, 10.01], [5.68, 5.35, 0.68], [8.9, 7.51, 9.24], [9.52, 4.68, 8.48], [3.66, 6.06, 5.53], [1.68, 3.6, 2.69], [6.59, 5.5, 4.91], [6.53, 7.61, 7.05], [5.22, 10.26, 5.6], [7.67, 6.83, 2.68], [10.08, 10.89, 1.41], [2.32, 8.73, 9.27], [8.27, 4.26, 0.17], [7.43, 9.88, 7.59], [9.73, 0.58, 6.37], [3.02, 3.85, 6.49], [8.39, 2.12, 2.37], [0.44, 1.1, 8.66], [0.86, 6.4, 1.7], [7.09, 3.64, 7.22], [5.37, 7.31, 3.14], [10.32, 8.37, 2.98], [2.44, 9.0, 6.23], [5.92, 0.97, 7.94]]}}, "density": {"method": "The volume that VASP's r²SCAN+rVV10 gave after the learned potential's quench.", "known_error": "It was 4% from the measured density (root mean square) in 45 oxide glasses and dense films.", "g_per_cm3": 2.31}, "thermal_conductivity": {"method": "Calculated by the harmonic theory of Allen and Feldman, in r²SCAN+rVV10 without spin, by our plane-wave PAW DFT code. That relaxed the cell's atoms again at its volume, to 0.003 eV/Å, and found its force constants by perturbation theory, at 500 eV and Γ. They were interpolated to 4×4×4 wavevectors, with the long-ranged forces of the Born charges. A mode's diffusivity sums its couplings to the others by the heat flux, and we gave that sum's delta function a Gaussian's standard deviation of 1.6 meV, which is four spacings of the lower half of the modes. The modes have Bose–Einstein statistics, and the structure is frozen at every temperature. Anharmonicity, the long free paths of sound waves, any electrons' heat and a film's interfaces are left out.", "known_error": "It usually reads low, and it failed its check on films. For about 55 bulk oxide glasses at room temperature, it gave a median 0.8 of the measured value, and 0.65 to 1.1 for eight in ten. About a quarter of those were measured as diffusivities, which we multiplied by our own heat capacities. For 19 oxide and nitride films the median was 0.8 too, but that range was 0.5 to 1.6, and it predicted the changes between one laboratory's films no better than assuming none. In–Zn and In–Ga–Zn oxides read 0.45 to 0.75, and no oxide of Hf or Zr could be checked. Other temperatures are nearly unchecked, and the cold values can be much lower still, as Si₃N₄'s was at 100 K.", "at_300_k_w_per_m_k": 0.945, "along_x_y_and_z_at_300_k_w_per_m_k": [0.876, 1.14, 0.82], "by_temperature_w_per_m_k": {"100 K": 0.441, "150 K": 0.632, "200 K": 0.769, "250 K": 0.869, "300 K": 0.945, "400 K": 1.05, "500 K": 1.12, "600 K": 1.16}}, "dielectric_response": {"method": "Perturbation theory in r²SCAN+rVV10 by our DFT code, on a shifted 2×2×2 mesh, with the ions' part from the harmonic modes at Γ. One soft mode can dominate that part in a cell.", "known_error": "These weren't themselves checked against measurements. In 356 oxide cells both constants were a median 2% above those of a method in VASP, whose static constant erred by about 25% against measured oxides. That one was 1.6 to 1.8 times too high for five of nine films with much La or Zr, and only 0.4 to 0.6 of the four highest measured constants, those of Nb₂O₅, SrTa₂O₆, LaLuO₃ and a bismuth borate.", "electronic_dielectric_constant": 2.49, "static_dielectric_constant": 4.63, "mean_born_charges_e": {"B": 2.06, "N": -1.94, "O": -1.69, "Si": 3.21}}, "notes_on_the_results": {"caution": ["In this cell, as last relaxed in r²SCAN+rVV10 by our DFT code, boron has only two neighbours within 2 Å at 3 of 9 sites. The learned potential's fast quench often leaves such atoms, which a real glass needn't have. In r²SCAN+rVV10, cells with them typically have a harmonic mode at 1,800 to 2,100 cm⁻¹, which cells without them lack."]}, "run_times": ["r²SCAN+rVV10 relaxation, perturbation theory with a field and Allen–Feldman sums in our DFT code (102 atoms): 381 s on 16 vCPUs (AMD EPYC)."]}